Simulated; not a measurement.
{"film": "amorphous InGaZnO₄ of low density (5.53 g/cm³)", "defect": "a doubly ionised oxygen vacancy", "series": "Oxygen vacancies in whole cells of amorphous In–Ga–Zn oxides, from film to film", "method": "Plane-wave PAW DFT in our DFT code, at the one k-point (¼, ¼, ¼) and at the film's own fixed lattice. r²SCAN found the structures, with the middle of a smooth cutoff at 330 eV in the searches and then at 540 eV. HSE06, DD-PBE0 and HISS are single points at those structures, at 510 eV. DD-PBE0 has 1/ε∞ = 0.292 of exact exchange, by the film's calculated ε∞, and HISS is a double range-separated hybrid. An even number of electrons was relaxed without spin, and then tested for a lower magnetic state in r²SCAN, but not in the hybrids. \"HSE06, relaxed\" has each structure converged again in HSE06. The search alone was at the k-point (½, ½, ½). A site is named by the metals about its O in the perfect film. A vacancy's site is the O's place that is left over when all O are matched to those by the least movement. The vacancy was relaxed at every O, and again with each near O halfway into it. Further starts came from a learned potential, which relaxed nine hard shakes at every O, and annealed the 16 lowest sites for 16 ps at up to 900 K. The neutral vacancy was relaxed at every O and about the lowest ionised forms, with metals drawn together, but had no anneal of its own, which may raise the level. A neutral form counts only if it keeps its electrons, though one that gives them to the conduction band may lie lower. A minimum or a hop wasn't kept if its atoms that move over 0.5 Å (16 or more, for a neutral form) form a chain across the cell, and so join their own images. A glass can relax for good when it's disturbed. So at low or limiting minima the defect was undone and the film relaxed, and any gain of over 0.05 eV was added back there, and at each minimum that is nearer to that film than to the first. That test can miss a gain, so a low site may still owe some of its depth to one. It can also find a gain that a form hadn't taken, which puts that form too high. A vacancy's O was put back in its own place and in other holes, 24 of them for the lowest sites. A minimum's chain across the cell was counted from the first film. But once the search had ended, up to two refused minima of charge +2 were tested further, if they lay over 0.05 eV under the lowest and had no chain as counted from a film that had relaxed for good. Each was kept if it stayed that low after more tests for a gain, and also after allowing for its change against plain vacancies in a cell four times as large. A gain that those tests found was also added back at any kept minimum that is nearer to its film than to every earlier one. The table's energies are r²SCAN single points at 540 eV on the search's structures. An O's lowest minimum may also be one that the search for hops came upon, and the low sites were searched hardest. The cell's lowest were relaxed again at 540 eV. A linear fit of ours, of the hybrids' energies to interatomic distances, then picked any further minima of charge +2 that a hybrid might put under the lowest, and up to three of those were converged too. One was passed over if it lay in another relaxed film, or if its own or a neighbour's undoing showed a gain in r²SCAN, or by that fit one of over half its depth in a hybrid. No value is the fit's. A formation energy has the Fermi level at the same method's conduction edge, with the atoms at rest, counts O from ½O₂ and H from ½H₂, and has Kumagai and Oba's correction for a charge's images, as the mean over the cell's converged structures at that charge. The level is the Fermi level at which the lowest forms that were found at the two charges tie, wherever they lie in the cell. It's counted from that edge, so one in the gap is negative. Lengths, charges and harmonic wavenumbers are r²SCAN's. In, Ga and Zn count as bonded to O within 2.65, 2.35 and 2.5 Å, and to H within 2.45, 2.2 and 2.25. A bond to O is broken or made if it passes that by 0.15 Å on both sides.", "film's_making": "The film is modelled by 8 cubic, periodic and stoichiometric cells of 168 atoms, with no surface and no hydrogen of their own. A learned potential cooled each from a melt, at 10 K/ps from 1,900 to 700 K, in a swollen box that it then released, which left it less dense, with wider voids. r²SCAN relaxed the cells to zero pressure, though a cube keeps a shear stress of about 1 GPa, and aged them: it put a vacancy (neutral, and +2) or a proton at each O, or a hydride beside each metal atom, relaxed, undid that and relaxed again, and kept any form that was over 0.04 eV lower with no O–O or metal–metal bond. A wider search can still find lower ones. A sputtered or ALD film isn't made so, and its structure may differ.", "known_errors": "In six cells of different compositions, r²SCAN's search for the ionised vacancy went on with more starts at every O, about 65% more hops and a longer anneal at 1,000 K, which lowered the lowest site in two, by 0.05 and 0.15 eV (2 and 10% of the long-range barrier). None of those cells was of lowered density. A minimum that is nearer to several relaxed films than to the first takes the greatest of their gains, which may be too much. At the search's own sites every method takes r²SCAN's gain, which the lowest has in about a third of the cells. Some of a site's depth in a hybrid may be a gain of the film's that r²SCAN lacks. The remaining tests were of defects at single sites in such films. Forms in five compositions were relaxed again in cells eight times as large, in r²SCAN at the lower cutoff and with no new search. Some bare vacancies then gave their electrons to the band, and fell by 0.4 to 1.5 eV (30% of r²SCAN's gap or more), so the small cell can hold forms that a film wouldn't. They were all three neutral ones whose filled level lay within 0.3 eV of the conduction edge, three of 13 from there to 0.7, and seven of nine at +1 within 0.6, but none of 13 deeper forms. With electrons kept at the defect, 39 levels moved by 0.05 eV (root mean square; 4% of that gap), and 81 formation energies by 0.06, but 20 others, in which more than five atoms move over 0.5 Å, by 0.18 (15%). At the same structures, 16 r²SCAN levels differed in VASP by 0.04 eV, and 40 formation energies by 0.07 (root mean squares; 3 and 5% of the gap). From each method's conduction edge, 29 levels lay on average 0.57 eV higher in r²SCAN than in the RPA with G₀W₀'s edge, and 0.40 higher in HSE06 (19 and 14% of G₀W₀'s gap). DD-PBE0's and HISS's differed from the RPA's by 2 and 5% of it (root mean squares), though their gaps are 17% wider.", "lab_check": "We found no measured thermodynamic level or formation energy of this defect in an amorphous film, so those and their trends with composition are unchecked. In crystalline ZnO, each method makes the vacancy deep, with no stable +1 charge, as is observed. Its filled level's depth there was 32% (1.0 eV) less than its absorption peak's energy in HSE06, which misses our bar of 0.8 eV, and 9 to 11% less in DD-PBE0 and HISS. With no bar set, 53 neutral vacancies' filled levels in amorphous InGaZnO₄ were compared with the mean optical depths of states in two sorts of transistor, which were put down to vacancies only by comparison with DFT. On average HSE06's were 17 and 31% too shallow, DD-PBE0's 36 and 13% too deep, and HISS's within 15%. HSE06's gap of amorphous InGaZnO₄ is 21% under measured ones, and DD-PBE0's and HISS's are 8 to 9% over.", "cell": {"name": "cell 4", "atoms": "In24 Ga24 Zn24 O96", "side_Å": 13.16, "film's_density_g/cm³": 5.53, "defects_per_cm³": "4e+20"}, "table_in_r²SCAN": {"columns": "the O that was taken out and its metals; after a plain relaxation, the O whose place is vacant, the furthest move of an atom in Å and the energy; and the energy of the lowest minimum that was found with the first O's place vacant. Energies are in eV, over the table's lowest.", "rows": ["72 In3 72 0.8 1.49 1.49", "73 InGaZn 73 0.8 2.41 2.00", "74 In3Zn 74 1.2 0.66 0.66", "75 InGaZn2 75 1.1 1.29 1.29", "76 In3 76 1.0 0.70 0.61", "77 InGaZn 77 1.4 0.87 0.04", "78 GaZn3 84 1.4 1.41 0.04", "79 In4 76 1.6 0.63 0.55", "80 GaZn2 80 0.7 2.26 0.96", "81 In2Zn 81 0.9 1.66 1.66", "82 In2Ga2 82 1.1 0.24 0.20", "83 GaZn2 83 0.6 1.11 0.76", "84 InGaZn2 84 0.6 0.98 0.00", "85 In2Ga 85 1.7 0.66 0.53", "86 InGaZn 86 0.5 2.49 2.34", "87 In2Zn2 87 0.8 1.68 1.48", "88 Ga2Zn 88 1.4 1.22 1.22", "89 InGaZn 89 1.3 0.85 0.51", "90 GaZn3 90 0.9 1.16 1.16", "91 In2Zn 91 0.6 1.39 1.39", "92 In3Ga 92 0.8 1.17 1.17", "93 In3 93 1.0 1.37 1.37", "94 InZn2 148 3.3 0.13 2.26", "95 Ga2Zn 95 0.8 1.31 1.30", "96 InGaZn 96 0.8 1.76 1.76", "97 Ga2Zn2 97 1.4 1.27 0.58", "98 Zn5 98 0.8 1.86 1.86", "99 InGa2 99 1.2 2.04 2.04", "100 In2GaZn 100 1.3 1.67 1.10", "101 InGaZn 101 0.9 1.04 1.04", "102 InGaZn2 102 0.9 1.30 0.97", "103 InGa2 103 1.2 1.22 1.22", "104 GaZn2 77 1.6 0.76 0.06", "105 Ga2Zn 105 1.4 1.92 1.03", "106 InGaZn 106 1.2 1.34 0.95", "107 Ga3 107 1.0 2.57 2.57", "108 In2Ga 108 1.8 0.83 0.41", "109 InGa2 86 3.0 2.49 3.49", "110 In2Ga 110 1.1 1.74 0.88", "111 InGa2 111 1.1 2.20 2.20", "112 InGaZn2 112 0.6 3.09 2.42", "113 InGa 113 0.7 1.47 0.62", "114 InGa2Zn 148 1.5 0.13 0.38", "115 In2Ga 115 1.3 0.83 0.25", "116 In2Ga 116 1.1 1.06 1.01", "117 In2Zn2 117 0.7 1.55 1.45", "119 GaZn2 119 0.9 1.50 0.54", "120 In2Ga 120 1.6 0.80 0.80", "121 InGaZn 121 1.1 1.09 0.90", "122 InGa2 122 0.8 2.72 1.78", "123 In2Ga 123 1.7 1.87 1.87", "124 In2GaZn 142 2.3 0.05 none", "125 Ga2Zn 125 0.9 2.20 2.18", "126 In2GaZn 126 1.2 0.91 0.91", "127 Ga2Zn 127 1.9 2.00 1.92", "128 InGa2 82 1.7 0.48 none", "129 Ga2Zn 129 1.3 1.77 1.59", "130 In2GaZn 130 1.1 1.37 1.37", "131 In4 131 1.2 1.19 1.19", "132 InGaZn2 132 0.6 1.00 0.83", "133 InGa2 133 1.0 2.22 2.22", "134 InGaZn 87 1.9 2.66 none", "135 InGa2 114 1.5 1.07 none", "136 Ga2Zn 136 0.9 2.81 1.56", "137 InGaZn2 137 1.1 1.15 1.15", "138 In2GaZn 138 0.9 1.09 1.09", "139 In2Zn2 139 1.2 0.85 0.85", "140 InGaZn 140 0.8 1.29 1.27", "141 InGaZn 141 1.0 1.66 1.66", "142 In3 142 0.6 0.33 0.05", "143 InGaZn2 143 0.7 2.29 1.97", "144 In2Ga 144 1.4 1.44 0.99", "145 InGaZn 145 1.3 2.24 2.02", "146 In3Zn 146 0.6 2.10 1.78", "147 InGaZn 147 0.9 2.17 1.71", "148 InGaZn2 148 1.2 0.13 0.13", "149 In2GaZn 149 1.1 2.18 2.09", "150 In2Zn3 150 0.6 1.90 1.39", "151 InGa2 151 1.2 3.71 3.71", "152 InZn3 152 1.0 1.20 1.20", "153 InGaZn 153 0.9 1.44 1.43", "154 In3Zn 154 0.9 1.86 1.86", "155 InGaZn 155 1.5 0.45 0.45", "156 In2Zn2 156 0.9 2.00 2.00", "157 Ga2Zn 157 1.7 0.75 0.75", "158 InZn3 158 1.0 2.80 2.78", "159 InGa2 160 2.2 1.53 3.67", "160 In3 160 0.7 0.54 0.35", "161 Ga2Zn 161 1.6 0.45 0.44", "162 InGaZn2 162 1.1 1.14 0.49", "164 In2Zn 164 0.8 1.87 1.48", "165 In2Zn 165 1.2 1.29 1.15", "166 In2GaZn 166 1.1 1.35 0.56", "167 In2Ga 167 1.1 1.10 1.10"], "after_a_plain_relaxation": {"mean_eV": 1.45, "standard_deviation_eV": 0.72, "mean_by_metals_eV": {"In3": "0.89 at 5 sites", "In2Ga": "1.15 at 9 sites", "In2GaZn": "1.23 at 7 sites", "InGaZn2": "1.38 at 9 sites", "GaZn2": "1.41 at 4 sites", "In2Zn2": "1.52 at 4 sites", "In3Zn": "1.54 at 3 sites", "In2Zn": "1.55 at 4 sites", "InGaZn": "1.58 at 15 sites", "Ga2Zn": "1.71 at 10 sites", "InGa2": "1.97 at 10 sites"}}}, "O_whose_plain_relaxation_failed_or_spanned_the_cell": {"In2Ga": 1}, "cell's_gap_eV": {"r²SCAN": 1.46, "HSE06": 2.6, "DD-PBE0": 3.71, "HISS": 3.5, "HSE06, relaxed": 2.68}, "lowest_at_charge_+2": [{"site": "O 84 (InGaZn2)", "its_metals_in_the_perfect_film_(and_how_many_O_each_has)": "Ga at 1.87 Å (4 O), Zn at 1.98 Å (4 O), Zn at 2.02 Å (4 O), In at 2.21 Å (5 O)", "film's_change": {"furthest_move": "Ga by 1.88 Å", "move_over_0.5_Å": "4 Ga, 2 In, 11 O and 3 Zn", "bonds_broken": "4 In–O, 2 Ga–O and 4 Zn–O", "bonds_made": "2 In–O, 3 Ga–O and 5 Zn–O"}, "formation_energy_eV": {"r²SCAN": 2.35, "DD-PBE0": 3.66, "HISS": 3.77}, "notes": ["Here or in a minimum beside it the film itself has relaxed for good, for which 0.52 eV, from the search, was added to every method's energy."]}, {"site": "O 78 (GaZn3)", "its_metals_in_the_perfect_film_(and_how_many_O_each_has)": "Ga at 1.84 Å (4 O), Zn at 1.97 Å (4 O), Zn at 2.01 Å (4 O), Zn at 2.14 Å (4 O)", "film's_change": {"furthest_move": "Ga by 2.01 Å", "move_over_0.5_Å": "1 Ga, 6 O and 2 Zn", "bonds_broken": "1 In–O, 1 Ga–O and 2 Zn–O", "bonds_made": "1 In–O, 2 Ga–O and 2 Zn–O"}, "atoms_within_3.5_Å_xyz": "Zn -1.43 0.99 -0.76; O 0.55 -1.85 -0.13; Zn 1.70 -0.90 -1.35; Zn 1.54 1.86 0.41; O -0.30 2.46 -0.02; Ga -1.02 -2.13 -1.02; O -1.94 -0.67 -1.76; O 2.73 0.31 -0.30; O 1.83 1.12 2.17; O -0.68 1.59 -2.61; O -2.76 1.49 0.52; Zn 1.54 -2.37 1.53; O 0.32 -1.79 2.90; O 1.31 -0.44 -3.14", "formation_energy_eV": {"r²SCAN": 2.39}, "notes": ["Here or in a minimum beside it the film itself has relaxed for good, for which 0.15 eV, from the search, was added to every method's energy."]}, {"site": "O 77 (InGaZn)", "its_metals_in_the_perfect_film_(and_how_many_O_each_has)": "Ga at 1.80 Å (4 O), Zn at 1.99 Å (4 O), In at 2.17 Å (5 O)", "film's_change": {"furthest_move": "In by 1.67 Å", "move_over_0.5_Å": "1 In, 5 O, 1 Ga and 4 Zn", "bonds_broken": "2 In–O, 1 Ga–O and 5 Zn–O", "bonds_made": "2 In–O, 2 Ga–O and 3 Zn–O"}, "atoms_within_3.5_Å_xyz": "O 1.43 0.77 0.04; Ga 0.26 1.24 1.51; In -2.08 -0.36 -1.17; O -0.56 -1.65 -1.71; Ga -0.11 -2.57 -0.16; O -1.53 -1.92 0.80; O -1.26 1.49 -1.75; Zn 2.27 -0.78 -1.09; O -1.53 1.20 2.00; O 1.71 -2.32 -0.06; Zn 0.50 2.36 -1.89; Zn -2.43 -0.55 1.89; O 0.86 0.61 3.13; O 0.71 3.03 1.19; O -3.31 0.37 0.32; Ga 2.31 2.44 0.34", "formation_energy_eV": {"r²SCAN": 2.4, "HSE06": 2.64, "DD-PBE0": 3.66, "HISS": 3.81, "HSE06, relaxed": 2.69}}], "lowest_at_charge_0,_from_214_starts": [{"site": "O 76 (In3)", "trapped_electrons": {"of_the_highest_filled_level": "In with 3 O has 25% (and gains 0.74 e), In with 4 O has 13% (and gains 0.37 e)", "closest_of_those_metals": "In–In at 2.92 Å, against 3.56 in the perfect film"}, "film's_change": {"furthest_move": "In by 0.53 Å", "move_over_0.5_Å": "1 In", "bonds_broken": "1 In–O"}, "formation_energy_eV": {"r²SCAN": 2.45, "HSE06": 2.22, "DD-PBE0": 2.3, "HISS": 2.6, "HSE06, relaxed": 2.21}}, {"site": "O 113 (InGa)", "trapped_electrons": {"of_the_highest_filled_level": "In with 4 O has 18% (and gains 0.62 e), Ga with 3 O has 17% (and gains 0.53 e)", "closest_of_those_metals": "In–Ga at 2.70 Å, against 3.28 in the perfect film"}, "film's_change": {"furthest_move": "O by 0.52 Å", "move_over_0.5_Å": "1 O", "bonds_broken": "1 Zn–O"}, "atoms_within_3.5_Å_xyz": "Ga -0.08 1.30 0.94; In -0.26 0.64 -1.67; O -0.16 0.08 2.36; O 2.28 -1.86 -0.05; O -2.64 0.52 -1.34; O -1.71 2.26 1.16; In 0.77 -2.87 0.94; O 1.28 2.20 1.82; O -0.38 -1.02 -3.03; Zn -3.04 0.93 0.54; O -0.78 -3.08 -0.65; Zn -1.65 -0.98 2.81; O -3.01 -0.87 1.42; O 1.38 1.28 -2.94", "formation_energy_eV": {"r²SCAN": 2.49, "HSE06": 2.31, "DD-PBE0": 2.38, "HISS": 2.7, "HSE06, relaxed": 2.3}}], "level_(+2/0)_from_the_conduction_edge_eV": {"r²SCAN": 0.05, "HSE06": -0.21, "DD-PBE0": -0.65, "HISS": -0.45, "HSE06, relaxed": -0.24}, "methods_agree_on_its_sign": false, "notes": ["The defect was undone at 64 minima of charge +2, and gains of up to 0.88 eV were added back at 89 of all 634.", "In the search's r²SCAN a refused minimum lay 0.07 eV (6% of the long-range barrier) under the lowest site, in a film that had relaxed for good, with the gain that was then known added back. It wasn't kept, as its own or a neighbouring minimum's test found a still lower film, though it may not have taken all that gain."], "run_times": ["rough r²SCAN relaxations of a search, in our DFT code, 89 runs (167 to 168 atoms): 70 to 727 s each on 8 vCPUs (AMD EPYC, Intel Xeon).", "relaxations with a learned potential, and not DFT, 2 runs (167 atoms): 61 to 75 s each on one shared H100.", "anneals by molecular dynamics, and relaxations with a learned potential, and not DFT, 2 runs (167 atoms): 320 to 392 s each on one shared H100.", "r²SCAN single points at the search's sites, with the search for lower states, in our DFT code, 6 runs (167 atoms): 26 to 115 s each on one H200.", "r²SCAN single points at the search's sites, with the search for lower states, in our DFT code, 2 runs (167 atoms): 10 to 107 s each on one H100.", "rough r²SCAN relaxations of a search, in our DFT code, 26 runs (167 atoms): 28 to 66 s each on one H200.", "rough r²SCAN relaxations of a search, in our DFT code (167 atoms): 36 s on one H100.", "r²SCAN relaxation and single point, in our DFT code, 9 runs (167 atoms): 13 to 23 s each on one H200.", "single points in HSE06, DD-PBE0, HISS, with the search for lower states, in our DFT code, 21 runs (167 to 168 atoms): 38 to 59 s each on one H200.", "HSE06 relaxation and single point, in our DFT code, 12 runs (167 to 168 atoms): 21 to 32 s each on one H200.", "r²SCAN relaxation and single point, in our DFT code, 2 runs (167 atoms): 14 to 17 s each on one H100.", "r²SCAN relaxation and single point, in our DFT code (168 atoms): 310 s on 8 vCPUs (AMD EPYC).", "single points in r²SCAN, HSE06, DD-PBE0, HISS, with the search for lower states, in our DFT code (168 atoms): 142 s on one H200.", "single points in HSE06, with the search for lower states, in our DFT code (168 atoms): 42 s on one H200.", "the whole cell's rough r²SCAN force constants, by finite differences, in our DFT code, 17 runs (167 atoms): 117 to 192 s each on one H200.", "r²SCAN saddle search and single point, in our DFT code, 9 runs (167 atoms): 13 to 27 s each on one H200.", "HSE06 saddle search and single point, in our DFT code, 7 runs (167 atoms): 30 to 45 s each on one H100.", "the whole cell's rough r²SCAN force constants, by finite differences, in our DFT code, 6 runs (167 atoms): 133 to 171 s each on one H100.", "HSE06 saddle search and single point, in our DFT code, 7 runs (167 atoms): 29 to 47 s each on one H200.", "the molecule O₂ in each method, in our DFT code (2 atoms): 229 s on 8 vCPUs (AMD EPYC).", "r²SCAN saddle search and single point, in our DFT code, 5 runs (167 atoms): 206 to 473 s each on 8 vCPUs (AMD EPYC, Intel Xeon).", "single points in HSE06, DD-PBE0, HISS, with the search for lower states, in our DFT code, 5 runs (167 atoms): 42 to 59 s each on one H100."]}